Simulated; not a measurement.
{"material": "amorphous Al₀.₈Si₀.₂O₁.₃₇N₀.₁₅ on GaAs", "family": "amorphous insulators on silicon, germanium and other cubic channels", "design": {"channel": "GaAs", "host": "Al", "guest": "Si", "share": 0.2, "nitrogen": 0.1}, "what": "one periodic stack of amorphous Al₀.₈Si₀.₂O₁.₃₇N₀.₁₅ and GaAs(001), with two interfaces", "formula": "Al48Ga48As40N10O93Si12", "method": "A stack is periodic, with two abrupt interfaces on GaAs(001), and has no native oxide, interlayer, hydrogen or fixed charge. Both of the channel's faces end in Ga. The insulator has just enough extra anions to take the electrons of the faces' cut bonds. The insulator was melted and quenched between the faces by the learned potential PET-MAD, with every mass set to 25 u, under restraints that keep the channel whole, its back bonds free of anions, the anions apart and the film unpolarised. Then r²SCAN relaxed it for up to about eight steps at one k-point, with the channel's inner planes held, and lined up the two sides by the potentials at their atoms. The insulator's edges are medians over 6 cells of the glass alone, which PET-MAD quenched and r²SCAN relaxed. They are from PBE0 with 1/ε∞ of exact exchange, in one snapshot of PET-MAD's zero-point and 300 K vibrations. The channel's edges are HSE06's at r²SCAN's lattice, with the valence edge raised as spin–orbit coupling raises r²SCAN's. The code is our DFT code, but for the channel's lattice and spin–orbit shift and the glass's ε∞, which are VASP's.", "check_against_measurements": {"summary": "This method failed its check, against internal photoemission from one group on 12 channels and photoemission from seven groups on silicon. Between channels, a change in the insulator's conduction edge over the channel's valence edge was 0.68 eV off (root mean square), where 0.5 was allowed and predicting no change gives 0.70. A change of insulator was 0.69 eV off for electrons, against 0.64, and 0.87 for holes, against 0.92. Without silica, both were about twice as far off as predicting no change. Against internal photoemission, the conduction edges of insulators other than silica lay 0.5 eV too low on silicon, on average, and 0.5 eV too high on germanium. Barriers for holes were 0.7 eV too high on average, and Al₂O₃'s and HfO₂'s on silicon 0.9 to 2.3 eV too high. Nine of the alloy channels weren't compared, SiGe among them. The channel's gap, which the barrier for electrons subtracts, is unchecked, as are the density, the permittivity and the bonds.", "properties": {}}, "caveats": ["The potential feels no long-range field, and it sets where the ions near the interface end up, and so the interface's dipole. Melting eight pairs again in r²SCAN moved their mean barriers by up to 0.7 eV, and the standard errors leave that out.", "A stack has a gap if r²SCAN gives it over 0.3 eV at its one k-point. The others are averaged in, and the mean is unsound if they are the majority.", "By our own rule, a cell is partly crystallised if its cations' strongest Bragg peak is over half a perfect crystal's. Glassy ones have 0.15 to 0.4 of it, and some lie between.", "The hybrid's gaps of these glasses can miss those of real films by about 2 eV either way. Silica's is 9.9 eV against a measured 8.9 (Afanas'ev and Stesmans, 2000)."], "against_photoemission": "This very pair wasn't compared. In the check's Al₂O₃ on GaAs, the insulator's conduction edge over the channel's valence edge is 0.12 eV below one group's measured value, and the barrier for holes is 1.19 eV above what follows from that group's gap of the insulator. Nitrogen moves the valence edge, and this design may miss by another amount.", "this_stack": {"electron_barrier_ev": 2.261, "hole_barrier_ev": 3.525, "r2scan_gap_at_one_k_point_ev": 1.614}, "mean_of_all_stacks": {"electron_barrier_ev": 2.447, "hole_barrier_ev": 3.341, "percent_with_a_gap": 100.0}, "partly_crystallised": false, "strongest_bragg_peak_of_the_cations": 0.155, "mean_atom_of_the_channel_faces": {"bonds_to_insulator_anions": 2.125, "bonds_to_insulator_cations": 0.312, "bonds_along_the_face": 0.0, "share_with_under_four_bonds": 0.0}, "largest_force_left_ev_angstrom": 0.045, "quench_ps": 13.8, "structure_from_learned_potential": {"lattice_angstrom": [[11.336, 0.0, 0.0], [0.0, 11.336, 0.0], [0.0, 0.0, 31.542]], "sites_fractional": [["Ga", 0.0224, 0.9787, 0.4649], ["Ga", 0.2667, 0.2952, 0.4518], ["Ga", 0.9966, 0.4987, 0.4504], ["Ga", 0.2795, 0.7607, 0.4425], ["Ga", 0.4843, 0.9845, 0.4373], ["Ga", 0.8105, 0.2868, 0.4622], ["Ga", 0.5411, 0.4896, 0.4585], ["Ga", 0.7084, 0.7266, 0.4496], ["As", 0.1285, 0.3862, 0.4032], ["As", 0.3709, 0.1407, 0.406], ["As", 0.1281, 0.874, 0.4053], ["As", 0.3922, 0.611, 0.4068], ["As", 0.6497, 0.3665, 0.409], ["As", 0.8933, 0.123, 0.4155], ["As", 0.6241, 0.8685, 0.3991], ["As", 0.8704, 0.6306, 0.4078], ["Ga", 0.0042, 0.2472, 0.3626], ["Ga", 0.2509, 0.006, 0.3603], ["Ga", 0.9972, 0.75, 0.3609], ["Ga", 0.2548, 0.5063, 0.3595], ["Ga", 0.5077, 0.2546, 0.3615], ["Ga", 0.7591, 0.0062, 0.3624], ["Ga", 0.4959, 0.7436, 0.3578], ["Ga", 0.7526, 0.5021, 0.361], ["As", 0.125, 0.125, 0.3145], ["As", 0.375, 0.375, 0.3145], ["As", 0.125, 0.625, 0.3145], ["As", 0.375, 0.875, 0.3145], ["As", 0.625, 0.125, 0.3145], ["As", 0.875, 0.375, 0.3145], ["As", 0.625, 0.625, 0.3145], ["As", 0.875, 0.875, 0.3145], ["Ga", 0.0, 0.0, 0.2696], ["Ga", 0.25, 0.25, 0.2696], ["Ga", 0.0, 0.5, 0.2696], ["Ga", 0.25, 0.75, 0.2696], ["Ga", 0.5, 0.0, 0.2696], ["Ga", 0.75, 0.25, 0.2696], ["Ga", 0.5, 0.5, 0.2696], ["Ga", 0.75, 0.75, 0.2696], ["As", 0.125, 0.375, 0.2246], ["As", 0.375, 0.125, 0.2246], ["As", 0.125, 0.875, 0.2246], ["As", 0.375, 0.625, 0.2246], ["As", 0.625, 0.375, 0.2246], ["As", 0.875, 0.125, 0.2246], ["As", 0.625, 0.875, 0.2246], ["As", 0.875, 0.625, 0.2246], ["Ga", 0.0, 0.25, 0.1797], ["Ga", 0.25, 0.0, 0.1797], ["Ga", 0.0, 0.75, 0.1797], ["Ga", 0.25, 0.5, 0.1797], ["Ga", 0.5, 0.25, 0.1797], ["Ga", 0.75, 0.0, 0.1797], ["Ga", 0.5, 0.75, 0.1797], ["Ga", 0.75, 0.5, 0.1797], ["As", 0.125, 0.125, 0.1348], ["As", 0.375, 0.375, 0.1348], ["As", 0.125, 0.625, 0.1348], ["As", 0.375, 0.875, 0.1348], ["As", 0.625, 0.125, 0.1348], ["As", 0.875, 0.375, 0.1348], ["As", 0.625, 0.625, 0.1348], ["As", 0.875, 0.875, 0.1348], ["Ga", 0.991, 0.0061, 0.0902], ["Ga", 0.2499, 0.2522, 0.0914], ["Ga", 0.9913, 0.5033, 0.0908], ["Ga", 0.2478, 0.7582, 0.0912], ["Ga", 0.4967, 0.0002, 0.0892], ["Ga", 0.749, 0.2565, 0.0886], ["Ga", 0.4996, 0.4997, 0.0891], ["Ga", 0.7515, 0.7501, 0.089], ["As", 0.1244, 0.3817, 0.0507], ["As", 0.3705, 0.1305, 0.045], ["As", 0.1216, 0.8861, 0.0479], ["As", 0.3702, 0.6293, 0.0476], ["As", 0.6257, 0.3797, 0.0408], ["As", 0.8733, 0.135, 0.0418], ["As", 0.6243, 0.874, 0.0445], ["As", 0.8706, 0.6211, 0.0409], ["Ga", 0.0328, 0.2442, 0.0033], ["Ga", 0.2324, 0.0208, 0.0007], ["Ga", 0.032, 0.7286, 0.0078], ["Ga", 0.2368, 0.5122, 0.0049], ["Ga", 0.502, 0.2437, 0.9997], ["Ga", 0.7184, 0.0283, 0.0023], ["Ga", 0.5169, 0.7205, 0.0043], ["Ga", 0.7348, 0.512, 0.9902], ["O", 0.5713, 0.4093, 0.5171], ["Al", 0.9239, 0.0961, 0.634], ["O", 0.0938, 0.5867, 0.707], ["O", 0.5344, 0.8985, 0.8323], ["Al", 0.8777, 0.8437, 0.9336], ["O", 0.5819, 0.5877, 0.7109], ["Al", 0.7065, 0.3774, 0.5475], ["N", 0.7533, 0.1741, 0.9127], ["O", 1.0, 0.2068, 0.5459], ["Si", 0.7841, 0.0304, 0.9079], ["O", 0.8984, 0.0068, 0.5146], ["O", 0.5269, 0.3067, 0.7808], ["Al", 0.0668, 0.7376, 0.6969], ["Si", 0.4381, 0.3472, 0.5226], ["O", 0.41, 0.5159, 0.903], ["O", 0.3745, 0.7082, 0.5884], ["O", 0.6382, 0.9805, 0.9038], ["O", 0.3952, 0.3869, 0.4739], ["Al", 0.5925, 0.1643, 0.9212], ["Al", 0.7618, 0.3266, 0.8974], ["O", 0.872, 0.959, 0.6619], ["Al", 0.1526, 0.0262, 0.6189], ["Al", 0.2262, 0.3872, 0.8459], ["Al", 0.1429, 0.1514, 0.5317], ["Al", 0.086, 0.2016, 0.7046], ["Al", 0.5984, 0.1441, 0.5152], ["Al", 0.8994, 0.6579, 0.7727], ["Al", 0.4009, 0.3958, 0.7683], ["O", 0.044, 0.9218, 0.796], ["O", 0.1556, 0.0131, 0.5045], ["O", 0.7722, 0.6093, 0.7457], ["Si", 0.5228, 0.9851, 0.872], ["Al", 0.6289, 0.8508, 0.6556], ["Si", 0.9925, 0.2542, 0.8507], ["O", 0.8557, 0.3903, 0.5724], ["O", 0.6906, 0.1687, 0.7924], ["Al", 0.4452, 0.8399, 0.5857], ["Al", 0.2816, 0.9179, 0.5102], ["O", 0.7765, 0.7358, 0.9416], ["O", 0.7021, 0.3484, 0.7249], ["Al", 0.9554, 0.4375, 0.9225], ["O", 0.0999, 0.5967, 0.4794], ["O", 0.6523, 0.0191, 0.6573], ["O", 0.5818, 0.0143, 0.484], ["O", 0.5837, 0.8035, 0.5598], ["O", 0.1186, 0.3591, 0.6955], ["O", 0.0968, 0.4351, 0.5707], ["O", 0.998, 0.8074, 0.4968], ["Al", 0.7193, 0.4977, 0.7094], ["O", 0.199, 0.2626, 0.5021], ["Al", 0.3484, 0.0888, 0.732], ["N", 0.2781, 0.725, 0.9141], ["Al", 0.6474, 0.1371, 0.6049], ["O", 0.8096, 0.9744, 0.9578], ["Al", 0.6157, 0.223, 0.7428], ["O", 0.6712, 0.8491, 0.7107], ["O", 0.3277, 0.4036, 0.9794], ["O", 0.9022, 0.4318, 0.7113], ["O", 0.4817, 0.1243, 0.6183], ["O", 0.8829, 0.2586, 0.6534], ["O", 0.065, 0.6766, 0.5597], ["N", 0.7391, 0.2302, 0.5153], ["O", 0.4151, 0.6876, 0.8425], ["Si", 0.3341, 0.6192, 0.8814], ["O", 0.869, 0.7952, 0.8074], ["O", 0.4896, 0.2756, 0.94], ["Al", 0.607, 0.468, 0.6171], ["O", 0.0383, 0.3346, 0.9523], ["O", 0.0719, 0.1168, 0.6579], ["Si", 0.0954, 0.7049, 0.5113], ["Al", 0.3018, 0.8459, 0.6764], ["O", 0.6972, 0.7331, 0.6346], ["Al", 0.5926, 0.245, 0.8278], ["O", 0.3197, 0.3403, 0.8084], ["O", 0.678, 0.5477, 0.5747], ["O", 0.149, 0.1452, 0.9727], ["O", 0.4073, 0.9432, 0.8984], ["O", 0.6105, 0.6259, 0.4759], ["Al", 0.3776, 0.3833, 0.9283], ["O", 0.0846, 0.3477, 0.8324], ["N", 0.9495, 0.7692, 0.733], ["O", 0.2266, 0.1189, 0.5793], ["N", 0.8826, 0.9386, 0.8852], ["N", 0.3568, 0.6894, 0.6772], ["Al", 0.3875, 0.1103, 0.5722], ["O", 0.5237, 0.1306, 0.8653], ["Si", 0.3626, 0.6236, 0.6287], ["Al", 0.65, 0.7086, 0.7386], ["O", 0.6396, 0.313, 0.5972], ["Al", 0.8759, 0.8565, 0.525], ["O", 0.4973, 0.1413, 0.7163], ["O", 0.254, 0.3214, 0.8997], ["O", 0.8033, 0.4382, 0.9412], ["O", 0.9147, 0.1763, 0.8197], ["N", 0.3728, 0.4079, 0.7103], ["O", 0.0571, 0.7506, 0.8702], ["O", 0.2459, 0.9133, 0.6303], ["Al", 0.6335, 0.7082, 0.928], ["Si", 0.0265, 0.4738, 0.6909], ["O", 0.4892, 0.8869, 0.6365], ["O", 0.3712, 0.8917, 0.4655], ["O", 0.0139, 0.7939, 0.9532], ["O", 0.6392, 0.3426, 0.8662], ["O", 0.987, 0.4938, 0.6401], ["N", 0.9173, 0.3972, 0.4868], ["Si", 0.3647, 0.8391, 0.9316], ["O", 0.9783, 0.5756, 0.8071], ["Al", 0.985, 0.3683, 0.539], ["Al", 0.9699, 0.8608, 0.8467], ["Al", 0.6985, 0.7038, 0.5809], ["O", 0.5961, 0.1152, 0.9778], ["O", 0.3781, 0.9726, 0.6965], ["Al", 0.1129, 0.6963, 0.9247], ["O", 0.7323, 0.469, 0.653], ["O", 0.8453, 0.9836, 0.7551], ["O", 0.7494, 0.1426, 0.7177], ["Al", 0.8579, 0.3994, 0.6277], ["O", 0.2333, 0.7636, 0.7898], ["O", 0.3597, 0.4092, 0.5582], ["Si", 0.5468, 0.7536, 0.8336], ["O", 0.956, 0.2014, 0.7355], ["O", 0.9054, 0.3517, 0.8778], ["Al", 0.1403, 0.235, 0.925], ["O", 0.8093, 0.1206, 0.5957], ["O", 0.3021, 0.9056, 0.9701], ["O", 0.2662, 0.0241, 0.7706], ["O", 0.8417, 0.8009, 0.5762], ["N", 0.2297, 0.5577, 0.8469], ["Al", 0.1899, 0.8927, 0.7678], ["O", 0.5886, 0.7225, 0.7875], ["O", 0.6089, 0.6068, 0.9728], ["O", 0.2482, 0.199, 0.7093], ["O", 0.1352, 0.6227, 0.9797], ["O", 0.4951, 0.7829, 0.9484], ["Al", 0.0786, 0.595, 0.6058], ["O", 0.742, 0.8264, 0.4993], ["Al", 0.8404, 0.135, 0.7743], ["O", 0.3808, 0.9533, 0.5528], ["Al", 0.0679, 0.6014, 0.849], ["Al", 0.241, 0.413, 0.5913], ["O", 0.2672, 0.3191, 0.6347], ["O", 0.2245, 0.7716, 0.5048], ["O", 0.0254, 0.7347, 0.6409], ["Al", 0.8568, 0.1376, 0.5417], ["O", 0.6187, 0.7108, 0.874], ["O", 0.1742, 0.8462, 0.7117], ["Al", 0.8392, 0.2799, 0.7069], ["Al", 0.6285, 0.9131, 0.5237], ["Al", 0.7627, 0.9878, 0.7027], ["O", 0.0103, 0.9798, 0.6006], ["O", 0.6325, 0.0408, 0.5586], ["Si", 0.9294, 0.8731, 0.768], ["Al", 0.3068, 0.6404, 0.8011], ["N", 0.4549, 0.2006, 0.5307], ["O", 0.4688, 0.5236, 0.6318], ["O", 0.0387, 0.5567, 0.9046], ["Si", 0.2725, 0.3323, 0.685], ["O", 0.0566, 0.1721, 0.8859], ["Al", 0.9335, 0.8518, 0.621], ["Al", 0.4918, 0.0401, 0.6661], ["O", 0.2313, 0.5552, 0.6188], ["O", 0.3951, 0.5589, 0.7672], ["Al", 0.4229, 0.5674, 0.7092]]}, "structure_after_r2scan": {"lattice_angstrom": [[11.336, 0.0, 0.0], [0.0, 11.336, 0.0], [0.0, 0.0, 31.542]], "sites_fractional": [["Ga", 0.0165, 0.9731, 0.4638], ["Ga", 0.2616, 0.2895, 0.4499], ["Ga", 0.9925, 0.4942, 0.4485], ["Ga", 0.2731, 0.7565, 0.4409], ["Ga", 0.4794, 0.98, 0.4355], ["Ga", 0.8054, 0.2825, 0.4604], ["Ga", 0.5349, 0.4853, 0.457], ["Ga", 0.7044, 0.7238, 0.4476], ["As", 0.1251, 0.3833, 0.4017], ["As", 0.3682, 0.1378, 0.4049], ["As", 0.1234, 0.8713, 0.4041], ["As", 0.3881, 0.6085, 0.4065], ["As", 0.6467, 0.3631, 0.4081], ["As", 0.8915, 0.1194, 0.4143], ["As", 0.6216, 0.8666, 0.3976], ["As", 0.8671, 0.6283, 0.4069], ["Ga", 0.0013, 0.245, 0.3619], ["Ga", 0.2486, 0.0035, 0.36], ["Ga", 0.9945, 0.7469, 0.3603], ["Ga", 0.2527, 0.5042, 0.359], ["Ga", 0.506, 0.253, 0.3611], ["Ga", 0.7581, 0.0055, 0.3622], ["Ga", 0.4928, 0.7407, 0.3575], ["Ga", 0.75, 0.4997, 0.3607], ["As", 0.125, 0.125, 0.3145], ["As", 0.375, 0.375, 0.3145], ["As", 0.125, 0.625, 0.3145], ["As", 0.375, 0.875, 0.3145], ["As", 0.625, 0.125, 0.3145], ["As", 0.875, 0.375, 0.3145], ["As", 0.625, 0.625, 0.3145], ["As", 0.875, 0.875, 0.3145], ["Ga", 0.0, 0.0, 0.2696], ["Ga", 0.25, 0.25, 0.2696], ["Ga", 0.0, 0.5, 0.2696], ["Ga", 0.25, 0.75, 0.2696], ["Ga", 0.5, 0.0, 0.2696], ["Ga", 0.75, 0.25, 0.2696], ["Ga", 0.5, 0.5, 0.2696], ["Ga", 0.75, 0.75, 0.2696], ["As", 0.125, 0.375, 0.2246], ["As", 0.375, 0.125, 0.2246], ["As", 0.125, 0.875, 0.2246], ["As", 0.375, 0.625, 0.2246], ["As", 0.625, 0.375, 0.2246], ["As", 0.875, 0.125, 0.2246], ["As", 0.625, 0.875, 0.2246], ["As", 0.875, 0.625, 0.2246], ["Ga", 0.0, 0.25, 0.1797], ["Ga", 0.25, 0.0, 0.1797], ["Ga", 0.0, 0.75, 0.1797], ["Ga", 0.25, 0.5, 0.1797], ["Ga", 0.5, 0.25, 0.1797], ["Ga", 0.75, 0.0, 0.1797], ["Ga", 0.5, 0.75, 0.1797], ["Ga", 0.75, 0.5, 0.1797], ["As", 0.125, 0.125, 0.1348], ["As", 0.375, 0.375, 0.1348], ["As", 0.125, 0.625, 0.1348], ["As", 0.375, 0.875, 0.1348], ["As", 0.625, 0.125, 0.1348], ["As", 0.875, 0.375, 0.1348], ["As", 0.625, 0.625, 0.1348], ["As", 0.875, 0.875, 0.1348], ["Ga", 0.9933, 0.0037, 0.0899], ["Ga", 0.2515, 0.2505, 0.091], ["Ga", 0.9923, 0.5019, 0.0901], ["Ga", 0.2491, 0.7565, 0.0907], ["Ga", 0.4982, 0.9982, 0.0887], ["Ga", 0.75, 0.2549, 0.0881], ["Ga", 0.5008, 0.4983, 0.0887], ["Ga", 0.7523, 0.7487, 0.0883], ["As", 0.1252, 0.3789, 0.0497], ["As", 0.3709, 0.1268, 0.0439], ["As", 0.122, 0.8821, 0.0464], ["As", 0.3697, 0.6256, 0.0464], ["As", 0.6257, 0.3768, 0.0395], ["As", 0.8753, 0.1321, 0.0411], ["As", 0.6235, 0.87, 0.0431], ["As", 0.8706, 0.6179, 0.0393], ["Ga", 0.035, 0.2404, 0.002], ["Ga", 0.2331, 0.016, 0.9995], ["Ga", 0.0326, 0.7241, 0.0058], ["Ga", 0.2374, 0.507, 0.003], ["Ga", 0.5029, 0.2395, 0.9984], ["Ga", 0.7212, 0.0237, 0.0017], ["Ga", 0.5161, 0.7158, 0.0026], ["Ga", 0.7346, 0.5075, 0.9883], ["O", 0.5654, 0.4019, 0.5145], ["Al", 0.9166, 0.0859, 0.6314], ["O", 0.0871, 0.5767, 0.7043], ["O", 0.5389, 0.8909, 0.8308], ["Al", 0.8764, 0.8392, 0.9321], ["O", 0.5767, 0.5782, 0.7081], ["Al", 0.6995, 0.3701, 0.5458], ["N", 0.7508, 0.1687, 0.9093], ["O", 0.9929, 0.2007, 0.5435], ["Si", 0.7827, 0.0253, 0.9062], ["O", 0.8934, 0.0008, 0.5117], ["O", 0.5232, 0.2954, 0.7779], ["Al", 0.0583, 0.7274, 0.6947], ["Si", 0.4317, 0.3406, 0.5201], ["O", 0.4097, 0.5092, 0.9004], ["O", 0.3689, 0.6991, 0.5854], ["O", 0.6339, 0.9774, 0.9036], ["O", 0.39, 0.3809, 0.4711], ["Al", 0.5921, 0.1536, 0.9207], ["Al", 0.7591, 0.3218, 0.8944], ["O", 0.8652, 0.949, 0.6592], ["Al", 0.1454, 0.0153, 0.616], ["Al", 0.2252, 0.3795, 0.844], ["Al", 0.136, 0.1461, 0.5298], ["Al", 0.0807, 0.1911, 0.7015], ["Al", 0.5917, 0.1381, 0.5131], ["Al", 0.8939, 0.6468, 0.7709], ["Al", 0.3979, 0.3865, 0.7657], ["O", 0.0381, 0.9104, 0.7935], ["O", 0.1493, 0.0086, 0.5018], ["O", 0.7673, 0.5974, 0.7435], ["Si", 0.5219, 0.9785, 0.87], ["Al", 0.6216, 0.841, 0.6533], ["Si", 0.9919, 0.2477, 0.849], ["O", 0.8489, 0.3825, 0.5702], ["O", 0.6891, 0.1598, 0.7897], ["Al", 0.4377, 0.8318, 0.5832], ["Al", 0.2756, 0.9139, 0.5079], ["O", 0.7746, 0.7315, 0.9396], ["O", 0.6955, 0.3375, 0.7213], ["Al", 0.9535, 0.4311, 0.9207], ["O", 0.0967, 0.5945, 0.476], ["O", 0.6457, 0.0092, 0.6547], ["O", 0.5767, 0.0083, 0.4818], ["O", 0.5765, 0.7961, 0.5569], ["O", 0.1127, 0.3488, 0.6922], ["O", 0.0907, 0.4298, 0.5677], ["O", 0.9913, 0.8015, 0.4942], ["Al", 0.7141, 0.487, 0.707], ["O", 0.1896, 0.2564, 0.4991], ["Al", 0.3427, 0.0791, 0.7294], ["N", 0.2763, 0.7191, 0.9116], ["Al", 0.641, 0.1277, 0.6031], ["O", 0.8106, 0.9711, 0.956], ["Al", 0.6115, 0.2113, 0.7403], ["O", 0.665, 0.8387, 0.7081], ["O", 0.3289, 0.3991, 0.9771], ["O", 0.8962, 0.4205, 0.7081], ["O", 0.4754, 0.1158, 0.616], ["O", 0.8766, 0.2483, 0.6506], ["O", 0.0584, 0.6696, 0.5571], ["N", 0.7329, 0.2238, 0.5128], ["O", 0.4135, 0.6818, 0.8402], ["Si", 0.3325, 0.6125, 0.8794], ["O", 0.8629, 0.7849, 0.8054], ["O", 0.4897, 0.2676, 0.9378], ["Al", 0.6006, 0.4601, 0.6149], ["O", 0.0379, 0.3301, 0.9507], ["O", 0.0651, 0.1067, 0.6548], ["Si", 0.0896, 0.7002, 0.509], ["Al", 0.2926, 0.8366, 0.6738], ["O", 0.6876, 0.7232, 0.6317], ["Al", 0.5918, 0.2376, 0.8252], ["O", 0.3161, 0.3325, 0.8058], ["O", 0.6707, 0.5388, 0.5719], ["O", 0.1501, 0.1418, 0.9715], ["O", 0.4053, 0.9342, 0.895], ["O", 0.6067, 0.6215, 0.473], ["Al", 0.3782, 0.3768, 0.9263], ["O", 0.0836, 0.3412, 0.8302], ["N", 0.9406, 0.7584, 0.7306], ["O", 0.2196, 0.1102, 0.5769], ["N", 0.8771, 0.9311, 0.8827], ["N", 0.3501, 0.6809, 0.6745], ["Al", 0.3812, 0.104, 0.5701], ["O", 0.5231, 0.1231, 0.8622], ["Si", 0.3563, 0.6155, 0.6261], ["Al", 0.6458, 0.6977, 0.7364], ["O", 0.6324, 0.3047, 0.595], ["Al", 0.8705, 0.8505, 0.5234], ["O", 0.4923, 0.1296, 0.714], ["O", 0.2538, 0.3157, 0.8976], ["O", 0.801, 0.4334, 0.9387], ["O", 0.9151, 0.1697, 0.8174], ["N", 0.3682, 0.3981, 0.7074], ["O", 0.0541, 0.7428, 0.8677], ["O", 0.2378, 0.9015, 0.6271], ["Al", 0.6318, 0.7021, 0.9264], ["Si", 0.0207, 0.4635, 0.6882], ["O", 0.4829, 0.8786, 0.6336], ["O", 0.3638, 0.8887, 0.4626], ["O", 0.0134, 0.789, 0.951], ["O", 0.6408, 0.3401, 0.8613], ["O", 0.9815, 0.4836, 0.6374], ["N", 0.9127, 0.3923, 0.4844], ["Si", 0.3627, 0.8329, 0.9294], ["O", 0.978, 0.5675, 0.8045], ["Al", 0.9782, 0.3619, 0.5369], ["Al", 0.9639, 0.8509, 0.8447], ["Al", 0.6905, 0.6952, 0.5782], ["O", 0.5992, 0.1118, 0.9773], ["O", 0.3696, 0.9638, 0.6933], ["Al", 0.1114, 0.6897, 0.9228], ["O", 0.7267, 0.4606, 0.6504], ["O", 0.8406, 0.9741, 0.7527], ["O", 0.7438, 0.132, 0.7147], ["Al", 0.852, 0.3899, 0.6256], ["O", 0.2329, 0.7541, 0.7854], ["O", 0.3514, 0.4038, 0.5547], ["Si", 0.5466, 0.7453, 0.832], ["O", 0.9512, 0.1904, 0.7325], ["O", 0.9046, 0.3451, 0.8758], ["Al", 0.14, 0.2304, 0.9235], ["O", 0.8027, 0.1115, 0.5931], ["O", 0.3007, 0.903, 0.9671], ["O", 0.2591, 0.0147, 0.7676], ["O", 0.8344, 0.7919, 0.5739], ["N", 0.2288, 0.551, 0.8446], ["Al", 0.1835, 0.8832, 0.7653], ["O", 0.5859, 0.7137, 0.7855], ["O", 0.6077, 0.6019, 0.9712], ["O", 0.2427, 0.1885, 0.7057], ["O", 0.1346, 0.6175, 0.9776], ["O", 0.4934, 0.7772, 0.9462], ["Al", 0.0721, 0.5856, 0.6029], ["O", 0.7368, 0.8224, 0.4971], ["Al", 0.8389, 0.1256, 0.7728], ["O", 0.3752, 0.947, 0.5504], ["Al", 0.0662, 0.5932, 0.8469], ["Al", 0.2345, 0.4062, 0.5887], ["O", 0.2613, 0.3116, 0.6317], ["O", 0.218, 0.7683, 0.5025], ["O", 0.0179, 0.7246, 0.6385], ["Al", 0.8504, 0.1308, 0.5394], ["O", 0.6181, 0.7006, 0.8722], ["O", 0.1647, 0.8377, 0.7089], ["Al", 0.8329, 0.2683, 0.7043], ["Al", 0.6227, 0.9073, 0.5218], ["Al", 0.7569, 0.9777, 0.7005], ["O", 0.0027, 0.9694, 0.5976], ["O", 0.6253, 0.0347, 0.5563], ["Si", 0.9226, 0.8621, 0.7658], ["Al", 0.3059, 0.6325, 0.7989], ["N", 0.4469, 0.1938, 0.5279], ["O", 0.4617, 0.5147, 0.6288], ["O", 0.038, 0.5493, 0.9024], ["Si", 0.2674, 0.3228, 0.6821], ["O", 0.0566, 0.1669, 0.8843], ["Al", 0.9264, 0.8419, 0.6189], ["Al", 0.4851, 0.0302, 0.6636], ["O", 0.2248, 0.5477, 0.6162], ["O", 0.3913, 0.5494, 0.7645], ["Al", 0.4169, 0.5584, 0.7065]]}, "definitions": "The barrier for holes is the channel's valence edge less the insulator's, and that for electrons is the insulator's conduction edge less the channel's. By our own rule, the glass's valence edge passes over one filled level for every 20 anions, which in oxides usually puts it 0.2 to 0.7 eV under the highest, and with nitrogen can put it further. Its conduction edge passes over up to as many empty levels that are spread over fewer than ten atoms.", "run_times": ["r²SCAN and HSE06 on the channel's crystal in our DFT code (8 atoms): 46 s on 16 vCPUs (Intel Xeon).", "melt, quench and vibrations of the glass with PET-MAD, 6 runs (126 atoms): 1,116 to 2,886 s each on 4 vCPUs (AMD EPYC, Intel Xeon).", "r²SCAN relaxation of the glass in our DFT code, 6 runs (126 atoms): 120 to 196 s each on 16 vCPUs (AMD EPYC, Intel Xeon).", "levels of the glass in our DFT code, once with HSE06 and twice with dielectric-dependent PBE0, 6 runs (126 atoms): 139 to 372 s each on 16 vCPUs (AMD EPYC).", "melt and quench of the insulator on the channel with PET-MAD, 10 runs (251 atoms): 688 to 3,510 s each on 16 vCPUs (AMD EPYC, Intel Xeon).", "r²SCAN relaxation of the stack in our DFT code, 10 runs (251 atoms): 150 to 389 s each on 16 vCPUs (AMD EPYC, Intel Xeon)."]}